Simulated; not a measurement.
{"formula": "LaMg2NbN4", "space_group": "Pmn2_1", "property": "Seebeck coefficient against doping and temperature", "of": {"carriers": "electrons"}, "method": {"name": "Boltzmann equation at a constant relaxation time, on r²SCAN's bands with spin–orbit coupling", "program": "The DFT code and BoltzTraP2 26.3.1", "known_error": "In our only tests with gaps over 1 eV in r²SCAN, on three oxides and TiCoSb, whose gaps reach 2.2 eV, it fell short of all 14 measured coefficients, typically by a third."}, "notes": ["BoltzTraP2 interpolated the bands from 204 k-points that symmetry leaves distinct, and misses further points near the edges by about 1 meV.", "Each mass is that of one parabolic band with as many electrons and the same conductivity or Seebeck coefficient.", "The values without an axis are for grains of all orientations side by side.", "While one sign of carrier conducts, the coefficient depends on how the relaxation time changes with energy, and not on its length. The second set of values has scattering in proportion to the density of states, which in doped crystals missed measurements by more, nearly always falling short, and sometimes had the wrong sign.", "Doping only moves the Fermi level in the static crystal's bands, which is crude at 10²¹ per cm³. Phonon drag and polarons are left out, and whether the crystal can be so doped or so heated isn't calculated.", "The remaining notes are on the crystal's structure and ground state.", "The gap in r²SCAN is typically 20 to 30% too narrow, by our tests."], "values": {"net_doping_per_cm3": [1e+18, 1e+19, 1e+20, 1e+21], "seebeck_coefficient_microvolt_per_K": {"300 K": [-454, -259, -94, -50], "600 K": [-545, -348, -166, -85], "900 K": [-616, -419, -233, -116]}, "seebeck_coefficient_with_scattering_by_density_of_states_microvolt_per_K": {"300 K": [-406, -215, -64, 50], "600 K": [-490, -294, -111, 36], "900 K": [-541, -343, -152, 7]}, "seebeck_coefficient_by_axis_microvolt_per_K": {"a": {"300 K": [-451, -256, -92, -28], "600 K": [-539, -342, -158, -56], "900 K": [-600, -402, -214, -83]}, "b": {"300 K": [-456, -262, -95, -8], "600 K": [-538, -341, -152, -33], "900 K": [-590, -392, -200, -61]}, "c": {"300 K": [-456, -262, -97, -82], "600 K": [-560, -364, -189, -125], "900 K": [-656, -460, -278, -157]}}, "conductivity_over_relaxation_time_1e18_per_ohm_m_s": {"300 K": [0.039, 0.39, 3.8, 23], "600 K": [0.037, 0.37, 3.5, 22], "900 K": [0.032, 0.31, 3.0, 20]}, "conductivity_over_relaxation_time_by_axis_1e18_per_ohm_m_s": {"a": {"300 K": [0.055, 0.55, 5.2, 26], "600 K": [0.05, 0.5, 4.7, 24], "900 K": [0.041, 0.41, 3.8, 21]}, "b": {"300 K": [0.031, 0.31, 3.1, 10], "600 K": [0.029, 0.29, 2.7, 10], "900 K": [0.023, 0.23, 2.1, 9.4]}, "c": {"300 K": [0.032, 0.32, 3.2, 32], "600 K": [0.032, 0.32, 3.2, 31], "900 K": [0.031, 0.31, 3.1, 29]}}, "fermi_level_above_the_conduction_band_bottom_eV": {"300 K": [-0.07, -0.01, 0.1, 0.35], "600 K": [-0.2, -0.08, 0.07, 0.32], "900 K": [-0.36, -0.18, 0.02, 0.29]}, "conductivity_mass_in_electron_masses": {"300 K": [0.72, 0.72, 0.74, 1.2], "600 K": [0.76, 0.76, 0.8, 1.3], "900 K": [0.89, 0.9, 0.95, 1.4]}, "seebeck_mass_in_electron_masses": {"300 K": [0.73, 0.73, 0.72, 1.7], "600 K": [0.74, 0.75, 0.76, 1.5], "900 K": [0.86, 0.86, 0.91, 1.4]}, "highest_power_factor_over_relaxation_time_1e10_W_per_m_K2_s": {"300 K": 5.7, "600 K": 16, "900 K": 27}, "doping_at_that_power_factor_per_cm3": {"300 K": 1e+21, "600 K": 1e+21, "900 K": 1e+21}, "seebeck_coefficient_at_that_power_factor_microvolt_per_K": {"300 K": -50, "600 K": -85, "900 K": -116}, "with_a_coefficient_of_at_least_100_microvolt_per_K": {"highest_power_factor_over_relaxation_time_1e10_W_per_m_K2_s": {"300 K": 3.6, "600 K": 11}, "doping_at_that_power_factor_per_cm3": {"300 K": 5e+19, "600 K": 4e+20}, "seebeck_coefficient_at_that_power_factor_microvolt_per_K": {"300 K": -139, "600 K": -100}}, "gap_of_these_bands_eV": 2.83}, "structure": {"cell": {"a": 7.4, "b": 5.938, "c": 5.465}, "sites": [["La", "2a", 0, 0.1776, 0], ["Mg", "4b", 0.2493, 0.3316, 0.4846], ["Nb", "2a", 0, 0.8056, 0.4797], ["N", "2a", 0, 0.1352, 0.5322], ["N", "2a", 0, 0.786, 0.1245], ["N", "4b", 0.2162, 0.6608, 0.6055]], "relaxed_in": "r²SCAN", "starting_structure": "a calculated one from the Alexandria database"}, "ground_state": {"method": "r²SCAN", "program": "dft", "energy_above_hull_meV_per_atom": 10, "magnetic_order": "none"}, "notes_on_the_results": {"notes": ["The bands have a gap of 2.83 eV, against a gap of 2.84 eV without spin–orbit coupling. r²SCAN puts empty f bands too low and filled ones too high, so these results would be unreliable if the narrow f bands of La lay near a band edge, which this calculation doesn't tell.", "Within 0.3 eV of their bottom, the conduction bands have minima at Γ (one valley).", "The highest power factor is sought among the dopings of 10¹⁷ to 10²¹ per cm³ that give the coefficient the carriers' own sign, and leave the Fermi level within 0.5 eV of the gap. At 300, 600 and 900 K it is still rising at one of those limits. At 300 and 600 K its coefficient is under 100 μV/K in size, so the carriers' own conduction of heat would leave a poor thermoelectric."]}, "run_times": {"this_property": ["r²SCAN+SOC single point with band energies, 3 runs (16 atoms, 36 k-points): from 20 s (bands at 39 k-points) to 1.9 min (bands at 118 k-points) on 16 vCPUs (Intel Xeon), summing to 3.0 min.", "BoltzTraP2, band interpolation and Boltzmann transport (16 atoms, 30 bands, 204 irreducible k-points): 8 s on 4 vCPUs (Intel Xeon).", "BoltzTraP2, band interpolation and search for valleys (16 atoms, 30 bands, 204 irreducible k-points): 3 s on 4 vCPUs (Intel Xeon).", "Together these used 48 vCPU-minutes."]}}